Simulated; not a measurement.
{"formula": "Sc2Se2S", "space_group": "C2/m", "property": "point defect", "of": {"defect": "Fe on Sc's site", "site": ["Sc", "4g", 0, 0.3376, 0]}, "method": {"name": "HSE06 supercell at one k-point, with the atoms held where r²SCAN left them after a search in PBEsol, and corrected for its size", "program": "VASP 6.6.1, with our DFT code for the band gap and the permittivities, and pydefect 0.10.1 for the correction", "known_error": "Twelve levels of V to Ni in five semiconductors, none an oxide or halide, lay 0.2 eV too near the valence band on average and up to 0.75."}, "notes": ["VASP then ran HSE06 on four of the defect's structures and on the perfect cell, with the atoms held. Those are the states that were stable in r²SCAN or might become so, with any other spin that lay lowest in PBEsol but that neither of the two could hold, and the hybrid hasn't tested any other charge. The valence-band top is the perfect cell's highest level, moved by r²SCAN's step from its k-point to the true top, and the gap of 1.5 eV is HSE06's by our DFT code.", "Where Fe has a partly filled d or f shell, its levels are less sure, since its structures and spins come from semilocal functionals, and a hybrid too can misplace such a shell.", "Only the nearest neighbours are listed, so longer bonds may be left out."], "structure": {"cell": {"a": 6.524, "b": 11.458, "c": 6.487, "beta": 107.19}, "sites": [["Sc", "2a", 0, 0, 0], ["Sc", "2d", 0, 0.5, 0.5], ["Sc", "4g", 0, 0.3376, 0], ["Se", "8j", 0.2422, 0.164, 0.252], ["S", "4i", 0.2746, 0, 0.7685]], "relaxed_in": "r²SCAN", "starting_structure": "a calculated one, made by putting other elements into a structure from the Materials Project or the Crystallography Open Database and relaxing it with the learned potential PET-OMat"}, "values": {"host_band_gap_eV": 1.53, "stable_charges": [0, -1], "transition_levels": [{"charges": "0/-1", "above_valence_band_eV": 0.69, "below_conduction_band_eV": 0.84}]}, "ground_state": {"method": "r²SCAN", "program": "our DFT code", "energy_above_hull_meV_per_atom": 8, "magnetic_order": "none"}, "notes_on_the_results": {"notes": ["Charges from +3 to −3 were calculated, in a supercell of 50 atoms whose images lie 10.5 Å apart. There, at one mean-value k-point, away from Γ, VASP relaxed 38 defect structures with PBEsol, and then, with r²SCAN, the best at each charge that the defect held. A relaxation stops, often at its first step in the second functional, once it is predicted to gain under 4 meV more in the first or 8 meV in the second, and that gain is counted. One that runs out of steps may have up to 50 meV left. The size correction (after Kumagai and Oba) uses a static permittivity of 21 to 25 by axis. Of three sites it is on the one that is lowest at a charge of −1, by 0.19 and 0.76 eV in PBEsol. Its other charges were started only there, and on another site its levels may differ.", "As the Fermi level rises through the gap, the defect's charge goes from 0 to −1. (0/−1) lies 0.69 eV above the valence-band top and 0.84 eV below the conduction-band bottom. No positive state was found to be stable in the gap (though the crossing (+1/0) lies only 0.24 eV inside the valence band).", "Counting from the valence-band top, the study from r²SCAN's energies, in the same gap, has (+1/0) at 0.01 eV; (0/−1) at 0.89 eV.", "At a charge of −1, with four unpaired electrons and 93% of the atoms' spin on one Fe, it has 2 S at 2.33 to 2.35 Å and 2 Se at 2.53 to 2.57 Å, where Sc had 2 S at 2.56 Å and 4 Se at 2.67 to 2.76 Å (of which 2 Se are now 3.17 to 3.24 Å away), and lies 0.5 Å off the site. At a charge of 0, with five unpaired electrons and 85% of the atoms' spin on one Fe, it has 2 S at 2.30 Å and 2 Se at 2.49 Å, where Sc had 2 S at 2.56 Å and 4 Se at 2.67 to 2.76 Å (of which 2 Se are now 3.16 to 3.21 Å away), and lies 0.5 Å off the site.", "The remaining notes are on the crystal's structure and ground state.", "At its size, the gap in r²SCAN is typically 20 to 40% too narrow, by our tests, and can be under half the real one."]}, "run_times": {"this_property": ["Our DFT code, r²SCAN single point (10 atoms, 36 k-points): 5 s on 4 vCPUs (AMD EPYC 9R45).", "Our DFT code, HSE06 single point with band energies (10 atoms, 80 k-points, bands at 2 k-points): 2.6 min on 16 vCPUs (Intel Xeon).", "Our DFT code, r²SCAN single point with band energies (10 atoms, 100 k-points, bands at 4 k-points): 13 s on 4 vCPUs (Intel Xeon 6975P-C).", "Our DFT code, r²SCAN DFPT Γ-point phonons, permittivity and Born charges with their ground state (10 atoms, 80 k-points, further k-points of its own for the field's response): 3.5 min on 4 vCPUs (Intel Xeon Gold 6455B).", "pydefect, finite-size charge corrections, 42 runs: 2 to 4 s each on 4 vCPUs, summing to 2.0 min.", "Its runs, timed or not, include those on the perfect crystal, and the semilocal search for the defect's structures."]}}